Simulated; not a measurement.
{"formula": "CaAg2As2", "space_group": "I4/mmm", "property": "orbital make-up of the electronic states", "method": {"name": "r²SCAN, with Löwdin's projections of the states", "program": "our DFT code", "known_error": "In our tests on 61 crystals, our DFT code and VASP agreed within 0.05 eV on a centre and 1 point on a share nine times in ten, but another choice of orbitals often changes a share by 10 to 60% of itself, and typically moves a centre by 0.1 eV, or by 0.3 for an early metal's d and 0.7 for a metal's p."}, "notes": ["Our DFT code projects the states on free atoms' orbitals, made orthogonal by Löwdin's method, and our own script averages over energy, so counts and shares are approximate.", "A shell's centre is the mean energy of the middle 80% of its filled states, over all its element's atoms, and its marks are the means around their 10% and 90% points. Its count includes its share of the bonds, so a formally empty shell has one too.", "Energies are from the Fermi level, and states are counted down to −12 eV, or −17 for As 4s and As 4p. A shell may have gaps between its marks, so its centre is a mean and needn't be a level. Weight in a distant band can pull a mark far out, and the centre too.", "Densities of states are of both spins, and are converged to about 5%, except beside narrow peaks and in dips. Those at the Fermi level are averaged over about 0.1 eV, so beside a steep edge they take in its tail.", "The rest of the states lies in shells that aren't named, such as most elements' outer s, or in no orbital, as between the atoms. Most metals' empty p shells aren't projected on, so their neighbours' counts and shares take in part of that weight.", "The empty d shell of Ca is projected on for the shares, and not for the counts.", "The d shell of Ca is wide enough to take in part of the neighbours' states, so its weight at the Fermi level can be too high."], "structure": {"cell": {"a": 4.213, "c": 11.916}, "sites": [["Ca", "2a", 0, 0, 0], ["Ag", "4d", 0, 0.5, 0.25], ["As", "4e", 0, 0, 0.3934]], "relaxed_in": "r²SCAN", "starting_structure": "a calculated one from the Alexandria database"}, "values": {"filled_shells": {"Ag 4d": {"electrons_per_atom": 9.8, "centre_eV": -5.2, "lower_mark_eV": -6.2, "upper_mark_eV": -3.7}, "As 4s": {"electrons_per_atom": 1.8, "centre_eV": -11.37, "lower_mark_eV": -12.9, "upper_mark_eV": -5.1}, "As 4p": {"electrons_per_atom": 4.1, "centre_eV": -3.55, "lower_mark_eV": -6.5, "upper_mark_eV": -1.0}}, "states_at_the_fermi_level_per_eV_per_atom": 0.39, "mean_states_per_eV_per_atom_in_ranges_from_the_fermi_level": {"−1.5 to 0 eV": 0.25, "−0.3 to 0 eV": 0.33, "0 to 0.3 eV": 0.38, "0 to 1.5 eV": 0.27}, "shares_at_the_fermi_level_percent": {"As 4p": 53, "Ca 3d": 15, "Ag 4d": 7, "As 4s": 6, "the rest": 19}, "states_at_the_fermi_level_per_eV_per_atom_of_its_element": {"Ca 3d": 0.3, "Ag 4d": 0.065, "As 4s": 0.061, "As 4p": 0.52}}, "ground_state": {"method": "r²SCAN", "program": "our DFT code", "energy_above_hull_meV_per_atom": 90, "magnetic_order": "none"}, "notes_on_the_results": {"notes": ["Within 1.5 eV of the Fermi level the density of states, per eV and atom and averaged over about 0.1 eV, is highest (0.39) at +0.35 eV. It stays above half of that from −0.53 to +0.93 eV. Within 1.5 eV of the Fermi level it is lowest (0.16) at +1.25 eV."]}, "run_times": {"this_property": ["Our DFT code, r²SCAN single point with density of states, 2 runs (5 atoms, 9×9×9 k-mesh, 17×17×17 k-mesh for the density of states): 5 to 19 s each on 16 vCPUs.", "Of these, the runs added for the analysis of the shells (methods run: r²SCAN) used 5.1 vCPU-minutes.", "Of these, the runs added for the analysis of the Fermi level (methods run: r²SCAN) used 80 vCPU-seconds.", "A calculation may also rest on runs that weren't added for it."]}}